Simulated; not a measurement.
{"formula": "Ba2Pd7Al12", "space_group": "P-6", "property": "orbital make-up of the electronic states", "method": {"name": "r²SCAN, with Löwdin's projections of the states", "program": "our DFT code", "known_error": "In our tests on 61 crystals, our DFT code and VASP agreed within 0.05 eV on a centre and 1 point on a share nine times in ten, but another choice of orbitals often changes a share by 10 to 60% of itself, and typically moves a centre by 0.1 eV, or by 0.3 for an early metal's d and 0.7 for a metal's p."}, "notes": ["Our DFT code projects the states on free atoms' orbitals, made orthogonal by Löwdin's method, and our own script averages over energy, so counts and shares are approximate.", "A shell's centre is the mean energy of the middle 80% of its filled states, over all its element's atoms, and its marks are the means around their 10% and 90% points. Its count includes its share of the bonds, so a formally empty shell has one too.", "Energies are from the Fermi level, and states are counted down to −12 eV, or −17 for Ba 5p and Al 3p. A shell may have gaps between its marks, so its centre is a mean and needn't be a level. Weight in a distant band can pull a mark far out, and the centre too.", "Densities of states are of both spins, and are converged to about 5%, except beside narrow peaks and in dips. Those at the Fermi level are averaged over about 0.1 eV, so beside a steep edge they take in its tail.", "The rest of the states lies in shells that aren't named, such as most elements' outer s, or in no orbital, as between the atoms. Most metals' empty p shells aren't projected on, so their neighbours' counts and shares take in part of that weight.", "The empty d shell of Ba is projected on for the shares, and not for the counts.", "The d shell of Ba is wide enough to take in part of the neighbours' states, so its weight at the Fermi level can be too high.", "These states are calculated without spin–orbit coupling, which would split Ba 5p."], "structure": {"cell": {"a": 10.098, "c": 4.253}, "sites": [["Ba", "1a", 0, 0, 0], ["Ba", "1d", "1/3", "2/3", 0.5], ["Pd", "1e", "2/3", "1/3", 0], ["Pd", "3j", 0.0097, 0.4497, 0], ["Pd", "3k", 0.2578, 0.2522, 0.5], ["Al", "3j", 0.1488, 0.7658, 0], ["Al", "3j", 0.3824, 0.2134, 0], ["Al", "3k", 0.0118, 0.2823, 0.5], ["Al", "3k", 0.5513, 0.4152, 0.5]], "relaxed_in": "r²SCAN", "starting_structure": "a calculated one from the Alexandria database"}, "values": {"filled_shells": {"Ba 5p": {"electrons_per_atom": 5.9, "centre_eV": -13.15, "lower_mark_eV": -13.3, "upper_mark_eV": -10.9}, "Pd 4d": {"electrons_per_atom": 9.3, "centre_eV": -3.9, "lower_mark_eV": -5.4, "upper_mark_eV": -2.5}, "Al 3p": {"electrons_per_atom": 2.2, "centre_eV": -3.42, "lower_mark_eV": -7.6, "upper_mark_eV": -0.5}}, "states_at_the_fermi_level_per_eV_per_atom": 0.44, "mean_states_per_eV_per_atom_in_ranges_from_the_fermi_level": {"−1.5 to 0 eV": 0.4, "−0.3 to 0 eV": 0.49, "0 to 0.3 eV": 0.3, "0 to 1.5 eV": 0.27}, "shares_at_the_fermi_level_percent": {"Al 3p": 60, "Pd 4d": 15, "Ba 5d": 11, "the rest": 14}, "states_at_the_fermi_level_per_eV_per_atom_of_its_element": {"Ba 5d": 0.5, "Pd 4d": 0.19, "Al 3p": 0.47}}, "ground_state": {"method": "r²SCAN", "program": "our DFT code", "energy_above_hull_meV_per_atom": 48, "magnetic_order": "none"}, "notes_on_the_results": {"notes": ["Within 1.5 eV of the Fermi level the density of states, per eV and atom and averaged over about 0.1 eV, is highest (0.48) at −0.25 eV. Within 1.5 eV of the Fermi level it is lowest (0.22) at +0.30 eV."]}, "run_times": {"this_property": ["Our DFT code, r²SCAN single point with density of states, 2 runs (21 atoms, 128 k-points, 1,024-point k-mesh for the density of states): 64 to 70 s each on 16 vCPUs (AMD EPYC).", "Of these, the runs added for the analysis of the shells (methods run: r²SCAN) used 17 vCPU-minutes.", "Of these, the runs added for the analysis of the Fermi level (methods run: r²SCAN) used 19 vCPU-minutes.", "A calculation may also rest on runs that weren't added for it."]}}